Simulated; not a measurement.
{"material": "amorphous Y₀.₉Er₀.₁O₁.₅ on 4H-SiC", "family": "amorphous insulators on GaN and silicon carbide", "design": {"channel": "4H-SiC", "host": "Y", "guest": "Er", "share": 0.1, "nitrogen": 0}, "what": "one periodic stack of amorphous Y₀.₉Er₀.₁O₁.₅ and 4H-SiC(0001), with two interfaces", "formula": "Er4Y34C120H24O69Si120", "method": "Quenched from the melt with the learned potential PET-MAD, and partly relaxed in r²SCAN (our DFT code) with the channel's inner planes held. The barriers use this stack's line-up, HSE06 edges for the channel, and dielectric-dependent PBE0 edges for the vibrating glass. The channel is two mirrored halves, whose backs are capped with hydrogen and face each other across a gap.", "check_against_measurements": {"summary": "Barriers for holes were compared with 18 photoemission values from three groups, mostly of simple oxides on GaN. A change of insulator within one group's values was 0.63 eV off, against 1.03 eV for predicting no change, but among the metal oxides alone it was hardly better than predicting no change. Barriers for electrons failed the same check (1.6 eV off, no better than no change), and oxynitrides, the interface's own dipole and the other properties are unchecked.", "properties": {"barrier for holes": {"bar": "missed, with an error in a change of 0.63 eV, where 0.5 was allowed and predicting no change gives 1.03", "least_change_taken_as_resolved": "0.65 eV"}}, "failed": {"barrier for electrons": "an error in a change of 1.63 eV, against a bar of 0.50 and 1.60 for predicting no change"}}, "known_limit": "Against 12 measured cases on GaN and SiC, ten of this method's conduction edges were within about 0.8 eV, as often high as low. MgO's was about 3 eV too low, and that of an oxide of Al and Ti 1.5 eV too high. So a change in the barrier for electrons between insulators was no better than predicting none. Where our DFT code holds a lanthanide's 4f shell in the core, it uses pslibrary's PAW files with an added f projector. That projector was set by agreement with VASP, so a repeat in VASP isn't wholly independent.", "caveats": ["The learned potential treated Er as Y. DFT has Er with its 4f shell in the core, so the edges leave out any 4f levels.", "By our own rule, a cell is partly crystallised if its cations' strongest Bragg peak is over half a perfect crystal's. Glassy ones have 0.15 to 0.4 of it, and some lie between.", "The hybrid's gaps of these glasses can miss those of real films by about 2 eV either way. Silica's is 9.9 eV against a measured 8.9 (Afanas'ev and Stesmans, 2000), and MgO's barriers on GaN are 2.3 eV for holes and 0.1 for electrons, against a measured 1.2 and 2.8 (Supardan and colleagues, 2019)."], "quench_ps": 13.8, "partly_crystallised": false, "strongest_bragg_peak_of_the_cations": 0.459, "barriers_ev": {"electrons": -0.449, "holes": 2.919}, "r2scan_gap_at_one_k_point_ev": 1.135, "largest_force_left_ev_angstrom": 0.044, "structure_from_learned_potential": {"lattice_angstrom": [[9.228, 5.328, 0.0], [-9.228, 5.328, 0.0], [0.0, 0.0, 47.76]], "sites_fractional": [["Si", 0.9987, 0.5023, 0.5742], ["Si", 0.1662, 0.8335, 0.5751], ["Si", 0.0056, 0.0077, 0.573], ["Si", 0.1672, 0.3405, 0.5741], ["Si", 0.3392, 0.6727, 0.5735], ["Si", 0.3337, 0.1735, 0.5745], ["Si", 0.5025, 0.5057, 0.5753], ["Si", 0.6764, 0.8409, 0.5737], ["Si", 0.5012, 0.0035, 0.5747], ["Si", 0.6654, 0.3298, 0.574], ["Si", 0.8364, 0.6717, 0.5728], ["Si", 0.8374, 0.1683, 0.5732], ["C", 0.1684, 0.6687, 0.5613], ["C", 0.3328, 0.0032, 0.5619], ["C", 0.1705, 0.1748, 0.5604], ["C", 0.3368, 0.5048, 0.5609], ["C", 0.5053, 0.8389, 0.5611], ["C", 0.5018, 0.3376, 0.5616], ["C", 0.6681, 0.6692, 0.5608], ["C", 0.8385, 0.0039, 0.5594], ["C", 0.6674, 0.1667, 0.5604], ["C", 0.832, 0.5007, 0.5609], ["C", 0.0035, 0.8371, 0.5605], ["C", 0.0014, 0.3384, 0.5605], ["Si", 0.1668, 0.6669, 0.5214], ["Si", 0.3329, 0.0005, 0.5217], ["Si", 0.1674, 0.1683, 0.5211], ["Si", 0.3341, 0.5007, 0.5214], ["Si", 0.5011, 0.8346, 0.5214], ["Si", 0.5001, 0.3342, 0.5216], ["Si", 0.6664, 0.6667, 0.5212], ["Si", 0.834, 0.0005, 0.5207], ["Si", 0.6664, 0.1663, 0.5212], ["Si", 0.8329, 0.4997, 0.5213], ["Si", 0.0009, 0.834, 0.5211], ["Si", 0.0003, 0.3343, 0.5212], ["C", 0.1667, 0.5, 0.508], ["C", 0.3333, 0.8333, 0.508], ["C", 0.1667, 1.0, 0.508], ["C", 0.3333, 0.3333, 0.508], ["C", 0.5, 0.6667, 0.508], ["C", 0.5, 0.1667, 0.508], ["C", 0.6667, 0.5, 0.508], ["C", 0.8333, 0.8333, 0.508], ["C", 0.6667, 1.0, 0.508], ["C", 0.8333, 0.3333, 0.508], ["C", 0.0, 0.6667, 0.508], ["C", 0.0, 0.1667, 0.508], ["Si", 0.1667, 0.5, 0.4684], ["Si", 0.3333, 0.8333, 0.4684], ["Si", 0.1667, 1.0, 0.4684], ["Si", 0.3333, 0.3333, 0.4684], ["Si", 0.5, 0.6667, 0.4684], ["Si", 0.5, 0.1667, 0.4684], ["Si", 0.6667, 0.5, 0.4684], ["Si", 0.8333, 0.8333, 0.4684], ["Si", 0.6667, 1.0, 0.4684], ["Si", 0.8333, 0.3333, 0.4684], ["Si", 0.0, 0.6667, 0.4684], ["Si", 0.0, 0.1667, 0.4684], ["C", 0.1667, 0.6667, 0.4551], ["C", 0.3333, 0.0, 0.4551], ["C", 0.1667, 0.1667, 0.4551], ["C", 0.3333, 0.5, 0.4551], ["C", 0.5, 0.8333, 0.4551], ["C", 0.5, 0.3333, 0.4551], ["C", 0.6667, 0.6667, 0.4551], ["C", 0.8333, 0.0, 0.4551], ["C", 0.6667, 0.1667, 0.4551], ["C", 0.8333, 0.5, 0.4551], ["C", 0.0, 0.8333, 0.4551], ["C", 0.0, 0.3333, 0.4551], ["Si", 0.1667, 0.6667, 0.4156], ["Si", 0.3333, 0.0, 0.4156], ["Si", 0.1667, 0.1667, 0.4156], ["Si", 0.3333, 0.5, 0.4156], ["Si", 0.5, 0.8333, 0.4156], ["Si", 0.5, 0.3333, 0.4156], ["Si", 0.6667, 0.6667, 0.4156], ["Si", 0.8333, 0.0, 0.4156], ["Si", 0.6667, 0.1667, 0.4156], ["Si", 0.8333, 0.5, 0.4156], ["Si", 0.0, 0.8333, 0.4156], ["Si", 0.0, 0.3333, 0.4156], ["C", 1.0, 0.5, 0.4026], ["C", 0.1667, 0.8333, 0.4026], ["C", 0.0, 0.0, 0.4026], ["C", 0.1667, 0.3333, 0.4026], ["C", 0.3333, 0.6667, 0.4026], ["C", 0.3333, 0.1667, 0.4026], ["C", 0.5, 0.5, 0.4026], ["C", 0.6667, 0.8333, 0.4026], ["C", 0.5, 1.0, 0.4026], ["C", 0.6667, 0.3333, 0.4026], ["C", 0.8333, 0.6667, 0.4026], ["C", 0.8333, 0.1667, 0.4026], ["Si", 1.0, 0.5, 0.3629], ["Si", 0.1667, 0.8333, 0.3629], ["Si", 0.0, 0.0, 0.3629], ["Si", 0.1667, 0.3333, 0.3629], ["Si", 0.3333, 0.6667, 0.3629], ["Si", 0.3333, 0.1667, 0.3629], ["Si", 0.5, 0.5, 0.3629], ["Si", 0.6667, 0.8333, 0.3629], ["Si", 0.5, 1.0, 0.3629], ["Si", 0.6667, 0.3333, 0.3629], ["Si", 0.8333, 0.6667, 0.3629], ["Si", 0.8333, 0.1667, 0.3629], ["C", 0.1667, 0.6667, 0.3497], ["C", 0.3333, 0.0, 0.3497], ["C", 0.1667, 0.1667, 0.3497], ["C", 0.3333, 0.5, 0.3497], ["C", 0.5, 0.8333, 0.3497], ["C", 0.5, 0.3333, 0.3497], ["C", 0.6667, 0.6667, 0.3497], ["C", 0.8333, 0.0, 0.3497], ["C", 0.6667, 0.1667, 0.3497], ["C", 0.8333, 0.5, 0.3497], ["C", 0.0, 0.8333, 0.3497], ["C", 0.0, 0.3333, 0.3497], ["H", 0.1667, 0.6667, 0.3273], ["H", 0.3333, 0.0, 0.3273], ["H", 0.1667, 0.1667, 0.3273], ["H", 0.3333, 0.5, 0.3273], ["H", 0.5, 0.8333, 0.3273], ["H", 0.5, 0.3333, 0.3273], ["H", 0.6667, 0.6667, 0.3273], ["H", 0.8333, 0.0, 0.3273], ["H", 0.6667, 0.1667, 0.3273], ["H", 0.8333, 0.5, 0.3273], ["H", 0.0, 0.8333, 0.3273], ["H", 0.0, 0.3333, 0.3273], ["Si", 0.0058, 0.5008, 0.9998], ["Si", 0.158, 0.8333, 0.0007], ["Si", 0.999, 0.0016, 0.9992], ["Si", 0.1643, 0.3312, 0.9999], ["Si", 0.3328, 0.6698, 0.0008], ["Si", 0.3366, 0.1657, 0.9979], ["Si", 0.4928, 0.4962, 0.9992], ["Si", 0.6636, 0.8308, 0.0], ["Si", 0.4996, 0.0025, 0.9991], ["Si", 0.669, 0.3373, 0.9979], ["Si", 0.8279, 0.6664, 0.9991], ["Si", 0.8326, 0.1725, 0.0001], ["C", 0.1665, 0.6696, 0.0136], ["C", 0.3313, 0.9992, 0.0127], ["C", 0.1686, 0.1661, 0.0122], ["C", 0.3294, 0.4998, 0.0131], ["C", 0.5005, 0.836, 0.013], ["C", 0.5002, 0.333, 0.012], ["C", 0.6613, 0.6637, 0.013], ["C", 0.8314, 0.0012, 0.0123], ["C", 0.6647, 0.1695, 0.0127], ["C", 0.8358, 0.502, 0.012], ["C", 0.9929, 0.8336, 0.0133], ["C", 0.0007, 0.3335, 0.0137], ["Si", 0.1665, 0.6671, 0.0528], ["Si", 0.3333, 0.0003, 0.0523], ["Si", 0.1673, 0.1664, 0.0522], ["Si", 0.3326, 0.4998, 0.0526], ["Si", 0.5003, 0.8341, 0.0526], ["Si", 0.5001, 0.333, 0.052], ["Si", 0.6657, 0.6659, 0.0525], ["Si", 0.8331, 0.0001, 0.0523], ["Si", 0.6661, 0.1674, 0.0523], ["Si", 0.8336, 0.5002, 0.052], ["Si", 0.9984, 0.8334, 0.0526], ["Si", 0.0002, 0.3334, 0.0528], ["C", 0.1667, 0.5, 0.0658], ["C", 0.3333, 0.8333, 0.0658], ["C", 0.1667, 1.0, 0.0658], ["C", 0.3333, 0.3333, 0.0658], ["C", 0.5, 0.6667, 0.0658], ["C", 0.5, 0.1667, 0.0658], ["C", 0.6667, 0.5, 0.0658], ["C", 0.8333, 0.8333, 0.0658], ["C", 0.6667, 1.0, 0.0658], ["C", 0.8333, 0.3333, 0.0658], ["C", 0.0, 0.6667, 0.0658], ["C", 0.0, 0.1667, 0.0658], ["Si", 0.1667, 0.5, 0.1054], ["Si", 0.3333, 0.8333, 0.1054], ["Si", 0.1667, 1.0, 0.1054], ["Si", 0.3333, 0.3333, 0.1054], ["Si", 0.5, 0.6667, 0.1054], ["Si", 0.5, 0.1667, 0.1054], ["Si", 0.6667, 0.5, 0.1054], ["Si", 0.8333, 0.8333, 0.1054], ["Si", 0.6667, 1.0, 0.1054], ["Si", 0.8333, 0.3333, 0.1054], ["Si", 0.0, 0.6667, 0.1054], ["Si", 0.0, 0.1667, 0.1054], ["C", 0.1667, 0.6667, 0.1186], ["C", 0.3333, 0.0, 0.1186], ["C", 0.1667, 0.1667, 0.1186], ["C", 0.3333, 0.5, 0.1186], ["C", 0.5, 0.8333, 0.1186], ["C", 0.5, 0.3333, 0.1186], ["C", 0.6667, 0.6667, 0.1186], ["C", 0.8333, 0.0, 0.1186], ["C", 0.6667, 0.1667, 0.1186], ["C", 0.8333, 0.5, 0.1186], ["C", 0.0, 0.8333, 0.1186], ["C", 0.0, 0.3333, 0.1186], ["Si", 0.1667, 0.6667, 0.1582], ["Si", 0.3333, 0.0, 0.1582], ["Si", 0.1667, 0.1667, 0.1582], ["Si", 0.3333, 0.5, 0.1582], ["Si", 0.5, 0.8333, 0.1582], ["Si", 0.5, 0.3333, 0.1582], ["Si", 0.6667, 0.6667, 0.1582], ["Si", 0.8333, 0.0, 0.1582], ["Si", 0.6667, 0.1667, 0.1582], ["Si", 0.8333, 0.5, 0.1582], ["Si", 0.0, 0.8333, 0.1582], ["Si", 0.0, 0.3333, 0.1582], ["C", 1.0, 0.5, 0.1712], ["C", 0.1667, 0.8333, 0.1712], ["C", 0.0, 0.0, 0.1712], ["C", 0.1667, 0.3333, 0.1712], ["C", 0.3333, 0.6667, 0.1712], ["C", 0.3333, 0.1667, 0.1712], ["C", 0.5, 0.5, 0.1712], ["C", 0.6667, 0.8333, 0.1712], ["C", 0.5, 1.0, 0.1712], ["C", 0.6667, 0.3333, 0.1712], ["C", 0.8333, 0.6667, 0.1712], ["C", 0.8333, 0.1667, 0.1712], ["Si", 1.0, 0.5, 0.2109], ["Si", 0.1667, 0.8333, 0.2109], ["Si", 0.0, 0.0, 0.2109], ["Si", 0.1667, 0.3333, 0.2109], ["Si", 0.3333, 0.6667, 0.2109], ["Si", 0.3333, 0.1667, 0.2109], ["Si", 0.5, 0.5, 0.2109], ["Si", 0.6667, 0.8333, 0.2109], ["Si", 0.5, 1.0, 0.2109], ["Si", 0.6667, 0.3333, 0.2109], ["Si", 0.8333, 0.6667, 0.2109], ["Si", 0.8333, 0.1667, 0.2109], ["C", 0.1667, 0.6667, 0.2241], ["C", 0.3333, 0.0, 0.2241], ["C", 0.1667, 0.1667, 0.2241], ["C", 0.3333, 0.5, 0.2241], ["C", 0.5, 0.8333, 0.2241], ["C", 0.5, 0.3333, 0.2241], ["C", 0.6667, 0.6667, 0.2241], ["C", 0.8333, 0.0, 0.2241], ["C", 0.6667, 0.1667, 0.2241], ["C", 0.8333, 0.5, 0.2241], ["C", 0.0, 0.8333, 0.2241], ["C", 0.0, 0.3333, 0.2241], ["H", 0.1667, 0.6667, 0.2465], ["H", 0.3333, 0.0, 0.2465], ["H", 0.1667, 0.1667, 0.2465], ["H", 0.3333, 0.5, 0.2465], ["H", 0.5, 0.8333, 0.2465], ["H", 0.5, 0.3333, 0.2465], ["H", 0.6667, 0.6667, 0.2465], ["H", 0.8333, 0.0, 0.2465], ["H", 0.6667, 0.1667, 0.2465], ["H", 0.8333, 0.5, 0.2465], ["H", 0.0, 0.8333, 0.2465], ["H", 0.0, 0.3333, 0.2465], ["O", 0.0254, 0.5006, 0.966], ["Y", 0.9199, 0.8593, 0.6368], ["O", 0.475, 0.4883, 0.9653], ["O", 0.2301, 0.1832, 0.8541], ["O", 0.5275, 0.2628, 0.7538], ["O", 0.1624, 0.3248, 0.9652], ["O", 0.3345, 0.6784, 0.9665], ["Y", 0.1795, 0.6252, 0.637], ["Er", 0.3407, 0.0533, 0.8609], ["O", 0.6634, 0.3162, 0.6084], ["Y", 0.6912, 0.4456, 0.8753], ["Y", 0.2488, 0.4613, 0.7033], ["Y", 0.324, 0.407, 0.8678], ["O", 0.0002, 0.0127, 0.9646], ["O", 0.9421, 0.1907, 0.8431], ["O", 0.3549, 0.6026, 0.7384], ["O", 0.1192, 0.98, 0.6659], ["O", 0.2972, 0.8259, 0.6639], ["O", 0.3138, 0.5383, 0.6596], ["O", 0.9919, 0.5112, 0.6088], ["O", 0.6178, 0.935, 0.6625], ["Y", 0.4914, 0.9603, 0.6931], ["O", 0.5116, 0.1425, 0.6691], ["Y", 0.8531, 0.1833, 0.7485], ["O", 0.1246, 0.6355, 0.9159], ["O", 0.4954, 0.2507, 0.8876], ["O", 0.9688, 0.8406, 0.7182], ["Y", 0.5559, 0.8231, 0.7548], ["Y", 0.1269, 0.0917, 0.7122], ["O", 0.8382, 0.3418, 0.6599], ["Y", 0.5396, 0.7309, 0.6389], ["O", 0.1884, 0.5018, 0.8556], ["Y", 0.4906, 0.2624, 0.7066], ["O", 0.8334, 0.1839, 0.9663], ["O", 0.6467, 0.0401, 0.8557], ["O", 0.7797, 0.6272, 0.7858], ["O", 0.3272, 0.8186, 0.8562], ["Y", 0.615, 0.6394, 0.9367], ["Y", 0.8993, 0.4521, 0.6981], ["Y", 0.8967, 0.8522, 0.7633], ["Y", 0.1695, 0.6159, 0.7534], ["O", 0.1663, 0.8257, 0.6099], ["O", 0.6952, 0.8447, 0.6075], ["O", 0.3335, 0.185, 0.6094], ["O", 0.9457, 0.6472, 0.6688], ["O", 0.8058, 0.991, 0.7718], ["O", 0.4548, 0.675, 0.9109], ["O", 0.8113, 0.258, 0.7921], ["Y", 0.3357, 0.0522, 0.7671], ["O", 0.3128, 0.0263, 0.7153], ["O", 0.3373, 0.8406, 0.762], ["Y", 0.7566, 0.0417, 0.817], ["O", 0.6787, 0.3454, 0.9633], ["O", 0.3603, 0.0153, 0.8114], ["O", 0.6895, 0.7449, 0.738], ["Y", 0.1314, 0.8119, 0.6931], ["Y", 0.816, 0.0161, 0.9424], ["Er", 0.3428, 0.8023, 0.8119], ["Y", 0.8771, 0.528, 0.9387], ["O", 0.5474, 0.7989, 0.8019], ["O", 0.8444, 0.6781, 0.6072], ["O", 0.1708, 0.3548, 0.6082], ["O", 0.9566, 0.0861, 0.9032], ["Y", 0.108, 0.675, 0.8725], ["O", 0.5555, 0.5222, 0.8499], ["O", 0.1264, 0.0395, 0.7577], ["Y", 0.7561, 0.6817, 0.7013], ["O", 0.4967, 0.5097, 0.6103], ["O", 0.1382, 0.8324, 0.9669], ["O", 0.3851, 0.9709, 0.9056], ["O", 0.3498, 0.6824, 0.608], ["O", 0.711, 0.7094, 0.6595], ["Y", 0.2959, 0.8346, 0.9423], ["O", 0.8413, 0.1642, 0.6065], ["O", 0.7519, 0.5965, 0.9084], ["O", 0.1069, 0.8835, 0.8686], ["Y", 0.1822, 0.172, 0.9376], ["O", 0.8124, 0.6598, 0.9649], ["Y", 0.7378, 0.4082, 0.7726], ["Y", 0.2256, 0.5087, 0.9354], ["O", 0.1316, 0.6007, 0.7054], ["O", 0.0454, 0.2535, 0.7182], ["Y", 0.8305, 0.1935, 0.8835], ["O", 0.0177, 0.0155, 0.6065], ["Y", 0.5684, 0.1777, 0.929], ["Y", 0.8037, 0.4965, 0.6339], ["O", 0.4959, 0.0082, 0.6092], ["O", 0.1463, 0.5973, 0.7978], ["Y", 0.0124, 0.4116, 0.8258], ["O", 0.254, 0.3553, 0.9102], ["O", 0.6711, 0.043, 0.9134], ["O", 0.6638, 0.8239, 0.9653], ["O", 0.909, 0.4268, 0.7448], ["Er", 0.0089, 0.0182, 0.8616], ["Y", 0.3205, 0.0095, 0.6362], ["Y", 0.6611, 0.6795, 0.818], ["O", 0.701, 0.4594, 0.7059], ["Er", 0.3159, 0.3515, 0.6358], ["O", 0.9013, 0.4907, 0.8519], ["Y", 0.6942, 0.1386, 0.6371], ["Y", 0.5036, 0.8708, 0.8866], ["O", 0.8314, 0.8859, 0.83], ["O", 0.3432, 0.1624, 0.9631], ["O", 0.7828, 0.3441, 0.9068], ["O", 0.4944, 0.0035, 0.9647], ["O", 0.6401, 0.033, 0.7295], ["O", 0.3182, 0.2997, 0.6914]]}, "structure_after_r2scan": {"lattice_angstrom": [[9.228, 5.328, 0.0], [-9.228, 5.328, 0.0], [0.0, 0.0, 47.76]], "sites_fractional": [["Si", 0.9981, 0.4994, 0.5738], ["Si", 0.1654, 0.8297, 0.5748], ["Si", 0.0053, 0.0052, 0.5733], ["Si", 0.1662, 0.3385, 0.5737], ["Si", 0.3398, 0.6701, 0.573], ["Si", 0.3329, 0.1693, 0.5744], ["Si", 0.5013, 0.502, 0.5747], ["Si", 0.6758, 0.8382, 0.574], ["Si", 0.4993, 0.0008, 0.5746], ["Si", 0.6643, 0.3279, 0.5743], ["Si", 0.8361, 0.6699, 0.5733], ["Si", 0.8362, 0.1658, 0.5737], ["C", 0.1684, 0.6657, 0.5612], ["C", 0.3317, 0.0003, 0.5618], ["C", 0.1698, 0.1725, 0.5607], ["C", 0.3361, 0.5022, 0.5606], ["C", 0.5055, 0.8373, 0.5613], ["C", 0.5008, 0.3345, 0.5617], ["C", 0.6677, 0.6672, 0.5611], ["C", 0.8379, 0.0018, 0.56], ["C", 0.6668, 0.165, 0.5608], ["C", 0.8316, 0.4994, 0.5613], ["C", 0.0028, 0.8349, 0.5607], ["C", 0.9999, 0.3353, 0.5606], ["Si", 0.1668, 0.6663, 0.5213], ["Si", 0.3327, 0.0, 0.5216], ["Si", 0.1673, 0.1679, 0.5212], ["Si", 0.3339, 0.5002, 0.5211], ["Si", 0.5015, 0.8345, 0.5213], ["Si", 0.5, 0.3335, 0.5215], ["Si", 0.6665, 0.6665, 0.5213], ["Si", 0.8339, 0.0001, 0.5209], ["Si", 0.6664, 0.166, 0.5213], ["Si", 0.8327, 0.4994, 0.5213], ["Si", 0.0006, 0.8336, 0.5212], ["Si", 0.9999, 0.3336, 0.5211], ["C", 0.1667, 0.5, 0.508], ["C", 0.3333, 0.8333, 0.508], ["C", 0.1667, 1.0, 0.508], ["C", 0.3333, 0.3333, 0.508], ["C", 0.5, 0.6667, 0.508], ["C", 0.5, 0.1667, 0.508], ["C", 0.6667, 0.5, 0.508], ["C", 0.8333, 0.8333, 0.508], ["C", 0.6667, 1.0, 0.508], ["C", 0.8333, 0.3333, 0.508], ["C", 0.0, 0.6667, 0.508], ["C", 0.0, 0.1667, 0.508], ["Si", 0.1667, 0.5, 0.4684], ["Si", 0.3333, 0.8333, 0.4684], ["Si", 0.1667, 1.0, 0.4684], ["Si", 0.3333, 0.3333, 0.4684], ["Si", 0.5, 0.6667, 0.4684], ["Si", 0.5, 0.1667, 0.4684], ["Si", 0.6667, 0.5, 0.4684], ["Si", 0.8333, 0.8333, 0.4684], ["Si", 0.6667, 1.0, 0.4684], ["Si", 0.8333, 0.3333, 0.4684], ["Si", 0.0, 0.6667, 0.4684], ["Si", 0.0, 0.1667, 0.4684], ["C", 0.1667, 0.6667, 0.4551], ["C", 0.3333, 0.0, 0.4551], ["C", 0.1667, 0.1667, 0.4551], ["C", 0.3333, 0.5, 0.4551], ["C", 0.5, 0.8333, 0.4551], ["C", 0.5, 0.3333, 0.4551], ["C", 0.6667, 0.6667, 0.4551], ["C", 0.8333, 0.0, 0.4551], ["C", 0.6667, 0.1667, 0.4551], ["C", 0.8333, 0.5, 0.4551], ["C", 0.0, 0.8333, 0.4551], ["C", 0.0, 0.3333, 0.4551], ["Si", 0.1667, 0.6667, 0.4156], ["Si", 0.3333, 0.0, 0.4156], ["Si", 0.1667, 0.1667, 0.4156], ["Si", 0.3333, 0.5, 0.4156], ["Si", 0.5, 0.8333, 0.4156], ["Si", 0.5, 0.3333, 0.4156], ["Si", 0.6667, 0.6667, 0.4156], ["Si", 0.8333, 0.0, 0.4156], ["Si", 0.6667, 0.1667, 0.4156], ["Si", 0.8333, 0.5, 0.4156], ["Si", 0.0, 0.8333, 0.4156], ["Si", 0.0, 0.3333, 0.4156], ["C", 1.0, 0.5, 0.4026], ["C", 0.1667, 0.8333, 0.4026], ["C", 0.0, 0.0, 0.4026], ["C", 0.1667, 0.3333, 0.4026], ["C", 0.3333, 0.6667, 0.4026], ["C", 0.3333, 0.1667, 0.4026], ["C", 0.5, 0.5, 0.4026], ["C", 0.6667, 0.8333, 0.4026], ["C", 0.5, 1.0, 0.4026], ["C", 0.6667, 0.3333, 0.4026], ["C", 0.8333, 0.6667, 0.4026], ["C", 0.8333, 0.1667, 0.4026], ["Si", 1.0, 0.5, 0.3629], ["Si", 0.1667, 0.8333, 0.3629], ["Si", 0.0, 0.0, 0.3629], ["Si", 0.1667, 0.3333, 0.3629], ["Si", 0.3333, 0.6667, 0.3629], ["Si", 0.3333, 0.1667, 0.3629], ["Si", 0.5, 0.5, 0.3629], ["Si", 0.6667, 0.8333, 0.3629], ["Si", 0.5, 1.0, 0.3629], ["Si", 0.6667, 0.3333, 0.3629], ["Si", 0.8333, 0.6667, 0.3629], ["Si", 0.8333, 0.1667, 0.3629], ["C", 0.1667, 0.6667, 0.3497], ["C", 0.3333, 0.0, 0.3497], ["C", 0.1667, 0.1667, 0.3497], ["C", 0.3333, 0.5, 0.3497], ["C", 0.5, 0.8333, 0.3497], ["C", 0.5, 0.3333, 0.3497], ["C", 0.6667, 0.6667, 0.3497], ["C", 0.8333, 0.0, 0.3497], ["C", 0.6667, 0.1667, 0.3497], ["C", 0.8333, 0.5, 0.3497], ["C", 0.0, 0.8333, 0.3497], ["C", 0.0, 0.3333, 0.3497], ["H", 0.1667, 0.6667, 0.3273], ["H", 0.3333, 0.0, 0.3273], ["H", 0.1667, 0.1667, 0.3273], ["H", 0.3333, 0.5, 0.3273], ["H", 0.5, 0.8333, 0.3273], ["H", 0.5, 0.3333, 0.3273], ["H", 0.6667, 0.6667, 0.3273], ["H", 0.8333, 0.0, 0.3273], ["H", 0.6667, 0.1667, 0.3273], ["H", 0.8333, 0.5, 0.3273], ["H", 0.0, 0.8333, 0.3273], ["H", 0.0, 0.3333, 0.3273], ["Si", 0.0064, 0.5001, 0.0005], ["Si", 0.1586, 0.8333, 0.001], ["Si", 0.9968, 0.9982, 0.9996], ["Si", 0.1634, 0.3282, 0.9997], ["Si", 0.3325, 0.6667, 0.0011], ["Si", 0.3358, 0.1633, 0.9984], ["Si", 0.4921, 0.4953, 0.999], ["Si", 0.6637, 0.8277, 0.0001], ["Si", 0.4973, 0.9974, 0.9994], ["Si", 0.6654, 0.332, 0.9986], ["Si", 0.829, 0.6619, 0.9994], ["Si", 0.8309, 0.1704, 0.0002], ["C", 0.1671, 0.6693, 0.0138], ["C", 0.3314, 0.9978, 0.013], ["C", 0.1673, 0.1633, 0.0122], ["C", 0.3286, 0.497, 0.013], ["C", 0.5004, 0.8327, 0.013], ["C", 0.4989, 0.3321, 0.0119], ["C", 0.662, 0.6611, 0.0127], ["C", 0.8303, 0.9995, 0.0123], ["C", 0.6626, 0.1656, 0.0127], ["C", 0.8342, 0.4975, 0.0122], ["C", 0.9922, 0.8309, 0.0133], ["C", 0.0001, 0.3312, 0.0135], ["Si", 0.1668, 0.6673, 0.0529], ["Si", 0.3332, 0.9999, 0.0525], ["Si", 0.1671, 0.1659, 0.0522], ["Si", 0.3323, 0.4992, 0.0526], ["Si", 0.5003, 0.8336, 0.0526], ["Si", 0.4998, 0.333, 0.052], ["Si", 0.6657, 0.6653, 0.0524], ["Si", 0.8327, 0.9998, 0.0523], ["Si", 0.6656, 0.1665, 0.0524], ["Si", 0.8333, 0.4993, 0.0522], ["Si", 0.9981, 0.8328, 0.0527], ["Si", 0.0002, 0.3329, 0.0527], ["C", 0.1667, 0.5, 0.0658], ["C", 0.3333, 0.8333, 0.0658], ["C", 0.1667, 1.0, 0.0658], ["C", 0.3333, 0.3333, 0.0658], ["C", 0.5, 0.6667, 0.0658], ["C", 0.5, 0.1667, 0.0658], ["C", 0.6667, 0.5, 0.0658], ["C", 0.8333, 0.8333, 0.0658], ["C", 0.6667, 1.0, 0.0658], ["C", 0.8333, 0.3333, 0.0658], ["C", 0.0, 0.6667, 0.0658], ["C", 0.0, 0.1667, 0.0658], ["Si", 0.1667, 0.5, 0.1054], ["Si", 0.3333, 0.8333, 0.1054], ["Si", 0.1667, 1.0, 0.1054], ["Si", 0.3333, 0.3333, 0.1054], ["Si", 0.5, 0.6667, 0.1054], ["Si", 0.5, 0.1667, 0.1054], ["Si", 0.6667, 0.5, 0.1054], ["Si", 0.8333, 0.8333, 0.1054], ["Si", 0.6667, 1.0, 0.1054], ["Si", 0.8333, 0.3333, 0.1054], ["Si", 0.0, 0.6667, 0.1054], ["Si", 0.0, 0.1667, 0.1054], ["C", 0.1667, 0.6667, 0.1186], ["C", 0.3333, 0.0, 0.1186], ["C", 0.1667, 0.1667, 0.1186], ["C", 0.3333, 0.5, 0.1186], ["C", 0.5, 0.8333, 0.1186], ["C", 0.5, 0.3333, 0.1186], ["C", 0.6667, 0.6667, 0.1186], ["C", 0.8333, 0.0, 0.1186], ["C", 0.6667, 0.1667, 0.1186], ["C", 0.8333, 0.5, 0.1186], ["C", 0.0, 0.8333, 0.1186], ["C", 0.0, 0.3333, 0.1186], ["Si", 0.1667, 0.6667, 0.1582], ["Si", 0.3333, 0.0, 0.1582], ["Si", 0.1667, 0.1667, 0.1582], ["Si", 0.3333, 0.5, 0.1582], ["Si", 0.5, 0.8333, 0.1582], ["Si", 0.5, 0.3333, 0.1582], ["Si", 0.6667, 0.6667, 0.1582], ["Si", 0.8333, 0.0, 0.1582], ["Si", 0.6667, 0.1667, 0.1582], ["Si", 0.8333, 0.5, 0.1582], ["Si", 0.0, 0.8333, 0.1582], ["Si", 0.0, 0.3333, 0.1582], ["C", 1.0, 0.5, 0.1712], ["C", 0.1667, 0.8333, 0.1712], ["C", 0.0, 0.0, 0.1712], ["C", 0.1667, 0.3333, 0.1712], ["C", 0.3333, 0.6667, 0.1712], ["C", 0.3333, 0.1667, 0.1712], ["C", 0.5, 0.5, 0.1712], ["C", 0.6667, 0.8333, 0.1712], ["C", 0.5, 1.0, 0.1712], ["C", 0.6667, 0.3333, 0.1712], ["C", 0.8333, 0.6667, 0.1712], ["C", 0.8333, 0.1667, 0.1712], ["Si", 1.0, 0.5, 0.2109], ["Si", 0.1667, 0.8333, 0.2109], ["Si", 0.0, 0.0, 0.2109], ["Si", 0.1667, 0.3333, 0.2109], ["Si", 0.3333, 0.6667, 0.2109], ["Si", 0.3333, 0.1667, 0.2109], ["Si", 0.5, 0.5, 0.2109], ["Si", 0.6667, 0.8333, 0.2109], ["Si", 0.5, 1.0, 0.2109], ["Si", 0.6667, 0.3333, 0.2109], ["Si", 0.8333, 0.6667, 0.2109], ["Si", 0.8333, 0.1667, 0.2109], ["C", 0.1667, 0.6667, 0.2241], ["C", 0.3333, 0.0, 0.2241], ["C", 0.1667, 0.1667, 0.2241], ["C", 0.3333, 0.5, 0.2241], ["C", 0.5, 0.8333, 0.2241], ["C", 0.5, 0.3333, 0.2241], ["C", 0.6667, 0.6667, 0.2241], ["C", 0.8333, 0.0, 0.2241], ["C", 0.6667, 0.1667, 0.2241], ["C", 0.8333, 0.5, 0.2241], ["C", 0.0, 0.8333, 0.2241], ["C", 0.0, 0.3333, 0.2241], ["H", 0.1667, 0.6667, 0.2465], ["H", 0.3333, 0.0, 0.2465], ["H", 0.1667, 0.1667, 0.2465], ["H", 0.3333, 0.5, 0.2465], ["H", 0.5, 0.8333, 0.2465], ["H", 0.5, 0.3333, 0.2465], ["H", 0.6667, 0.6667, 0.2465], ["H", 0.8333, 0.0, 0.2465], ["H", 0.6667, 0.1667, 0.2465], ["H", 0.8333, 0.5, 0.2465], ["H", 0.0, 0.8333, 0.2465], ["H", 0.0, 0.3333, 0.2465], ["O", 0.0282, 0.5045, 0.9668], ["Y", 0.9009, 0.8571, 0.6363], ["O", 0.4752, 0.4928, 0.9646], ["O", 0.2199, 0.1448, 0.8525], ["O", 0.5148, 0.2261, 0.7561], ["O", 0.165, 0.3187, 0.9649], ["O", 0.3363, 0.6728, 0.9668], ["Y", 0.1813, 0.6031, 0.6354], ["Er", 0.328, 0.0206, 0.8612], ["O", 0.6604, 0.3141, 0.6089], ["Y", 0.6947, 0.4185, 0.8752], ["Y", 0.2429, 0.4358, 0.7038], ["Y", 0.3388, 0.366, 0.8667], ["O", 0.9938, 0.0062, 0.9649], ["O", 0.9335, 0.16, 0.843], ["O", 0.3469, 0.5772, 0.7388], ["O", 0.1047, 0.9564, 0.6664], ["O", 0.2875, 0.8038, 0.6631], ["O", 0.3127, 0.5178, 0.6599], ["O", 0.9912, 0.5048, 0.6087], ["O", 0.6164, 0.9215, 0.662], ["Y", 0.4822, 0.9359, 0.6924], ["O", 0.5028, 0.1209, 0.6701], ["Y", 0.845, 0.1562, 0.7487], ["O", 0.1462, 0.6166, 0.915], ["O", 0.486, 0.231, 0.8845], ["O", 0.9614, 0.815, 0.7193], ["Y", 0.548, 0.7988, 0.7552], ["Y", 0.1221, 0.0668, 0.7136], ["O", 0.8295, 0.3273, 0.6599], ["Y", 0.5352, 0.7155, 0.6387], ["O", 0.2273, 0.4659, 0.8466], ["Y", 0.485, 0.2328, 0.7095], ["O", 0.8288, 0.181, 0.9661], ["O", 0.6349, 0.0068, 0.8554], ["O", 0.776, 0.6015, 0.7853], ["O", 0.3085, 0.784, 0.8571], ["Y", 0.6369, 0.6347, 0.9373], ["Y", 0.8921, 0.4275, 0.699], ["Y", 0.8893, 0.8253, 0.7635], ["Y", 0.1625, 0.5918, 0.7537], ["O", 0.1649, 0.816, 0.6095], ["O", 0.695, 0.8394, 0.6083], ["O", 0.3307, 0.176, 0.6095], ["O", 0.92, 0.6172, 0.6734], ["O", 0.7966, 0.9633, 0.7719], ["O", 0.4746, 0.6605, 0.9107], ["O", 0.8022, 0.2276, 0.7913], ["Y", 0.3262, 0.0185, 0.7693], ["O", 0.3042, 0.9948, 0.7161], ["O", 0.3333, 0.8121, 0.7641], ["Y", 0.748, 0.015, 0.8169], ["O", 0.669, 0.3322, 0.9637], ["O", 0.3456, 0.9742, 0.8133], ["O", 0.6826, 0.7214, 0.738], ["Y", 0.1204, 0.7876, 0.6925], ["Y", 0.8108, 0.0113, 0.9429], ["Er", 0.3322, 0.7639, 0.8133], ["Y", 0.8656, 0.4941, 0.9403], ["O", 0.5392, 0.7716, 0.8022], ["O", 0.8437, 0.6759, 0.608], ["O", 0.1712, 0.3567, 0.6082], ["O", 0.9426, 0.0625, 0.9018], ["Y", 0.0936, 0.6597, 0.8749], ["O", 0.5694, 0.4924, 0.8482], ["O", 0.1201, 0.0119, 0.7589], ["Y", 0.7491, 0.6519, 0.702], ["O", 0.4929, 0.5021, 0.6099], ["O", 0.1419, 0.8383, 0.9672], ["O", 0.3753, 0.9513, 0.9055], ["O", 0.3537, 0.6775, 0.6077], ["O", 0.6977, 0.6846, 0.6604], ["Y", 0.2844, 0.8149, 0.943], ["O", 0.8389, 0.1607, 0.6072], ["O", 0.7604, 0.5735, 0.9077], ["O", 0.0954, 0.8623, 0.8711], ["Y", 0.1775, 0.1553, 0.9386], ["O", 0.8167, 0.6476, 0.965], ["Y", 0.7321, 0.3839, 0.7705], ["Y", 0.2627, 0.5035, 0.9348], ["O", 0.125, 0.5794, 0.7059], ["O", 0.0401, 0.227, 0.7187], ["Y", 0.8183, 0.1671, 0.8827], ["O", 0.0184, 0.0114, 0.6071], ["Y", 0.557, 0.1555, 0.9298], ["Y", 0.8085, 0.4914, 0.6337], ["O", 0.4898, 0.0027, 0.6092], ["O", 0.1336, 0.5756, 0.7979], ["Y", 0.0266, 0.3853, 0.8263], ["O", 0.2565, 0.3313, 0.9089], ["O", 0.6583, 0.0209, 0.9131], ["O", 0.6674, 0.8179, 0.9653], ["O", 0.911, 0.3999, 0.7452], ["Er", 0.9999, 0.9963, 0.8616], ["Y", 0.3081, 0.9935, 0.636], ["Y", 0.6569, 0.6539, 0.8175], ["O", 0.6976, 0.4325, 0.714], ["Er", 0.3163, 0.3435, 0.6334], ["O", 0.9123, 0.4506, 0.8555], ["Y", 0.6844, 0.1272, 0.6368], ["Y", 0.4926, 0.8453, 0.8872], ["O", 0.8268, 0.86, 0.8302], ["O", 0.3437, 0.1597, 0.9635], ["O", 0.7708, 0.3138, 0.9079], ["O", 0.4881, 0.9916, 0.9648], ["O", 0.6295, 0.0094, 0.7294], ["O", 0.3179, 0.278, 0.6965]]}, "definitions": "The barrier for holes is the channel's valence edge less the insulator's, and that for electrons is the insulator's conduction edge less the channel's. By our own rule, the glass's valence edge passes over one filled level for every 20 anions, which in oxides usually puts it 0.2 to 0.7 eV under the highest, and with nitrogen can put it further. Its conduction edge passes over up to as many empty levels that are spread over fewer than ten atoms.", "run_times": ["r²SCAN and HSE06 on the channel's crystal in our DFT code (8 atoms): 8 s on 16 vCPUs (Intel Xeon).", "melt, quench and vibrations of the glass with PET-MAD, 6 runs (100 atoms): 1,072 to 1,211 s each on 4 vCPUs (Intel Xeon).", "r²SCAN relaxation of the glass in our DFT code, 6 runs (100 atoms): 222 to 445 s each on 16 vCPUs (AMD EPYC, Intel Xeon).", "levels of the glass in our DFT code, once with HSE06 and twice with dielectric-dependent PBE0, 6 runs (100 atoms): 214 to 324 s each on 16 vCPUs (AMD EPYC).", "melt and quench of the insulator on the channel with PET-MAD, 10 runs (275 atoms): 852 to 2,474 s each on 16 vCPUs (AMD EPYC, Intel Xeon).", "r²SCAN relaxation of the stack in our DFT code, 10 runs (371 atoms): 258 to 572 s each on 16 vCPUs (AMD EPYC, Intel Xeon)."]}